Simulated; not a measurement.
{"material": "Au(111) on Ti-ended Ti₂SC(0001) (211 MAX structure)", "family": "metal films on conducting carbides and nitrides", "design": {"metal": "Au(111)", "substrate": "Ti2SC(0001):Ti"}, "interface": "Au(111) on Ti-ended Ti₂SC(0001) (211 MAX structure)", "metal_structure": "fcc", "model": "A clean film on a clean face, at 0 K. It is strained to a common cell with at least six of its atoms to a layer, and never to a smaller one or a multiple of that, even where the two lattices match, so it usually meets the face at many different sites. The work of adhesion is the work to part them, or twice the metal's surface energy if that is less. The contact angle follows from it by the Young–Dupré equation.", "method": "r²SCAN+rVV10 with PAW at 450 eV, in the DFT code. The learned potential PET-MAD searched for the face's reconstruction and the film's placing, and DFT relaxed the lowest that it found, with the ceramic's lower half held and the film's outer layers rigid. There is no dipole correction. Each material's crystal and surface energy, and an insulator's band edges, were calculated once beforehand, and aren't among this design's timed runs.", "check_against_measurements": {"summary": "The work of adhesion was compared with published wetting, mostly read at second hand (Samsonov 1980, Xiao 1996, Nicholas 1998, Frage 2002, and others). Nearly all is of liquid drops, whose works were divided by 0.78, the median ratio of the liquids' measured tensions to the calculated surface energies. Only six pairs on these crystals were scored, too few for a verdict. Changes between Ag, Cu, Co and Ni on TiN were 0.89 J/m² off, against 1.68 for predicting none. The one change of substrate was 2.7 J/m² off, against a single doubtful angle for Co on ZrN, so the least change is supported only for a change of metal. On TiN and TiC, Ag, Cu, Co and Sn came out 0.5 to 1.2 J/m² too high. Pairs that reacted in the laboratory or were disputed were left out, though some are allowed here, such as Co on TiC. The angle was not scored, and the height is unchecked. Those six are all on the rock salt structure. Two that were found later, Cu on Mo₂C and Ag on Ti₂SnC, were missed by 0.1 and 0.2 J/m². The second was calculated to wet fully, so its value is just twice silver's surface energy. The other structures are unchecked, as are films of Sb, Bi and compounds.", "properties": {"work of adhesion": {"bar": "missed, with an error in a change of 1.30 J/m² where at most 0.45 was allowed, on 4 independent changes where 8 were needed", "least_change_taken_as_resolved": "1.5 J/m²"}}}, "warnings": ["This face's ending names its highest atoms, or an ionic crystal's highest cation, which needn't make up its whole outer plane."], "caution": "Some of these results are doubtful; see the notes after them.", "work_of_adhesion_J_per_m2": 2.45, "work_to_part_J_per_m2": 4.02, "work_to_part_before_sides_relax_J_per_m2": 4.13, "work_to_part_by_PET_MAD_J_per_m2": 3.33, "given_back_as_sides_relax_J_per_m2": {"film": 0.08, "ceramic": 0.03}, "contact_angle_degrees": 0, "metal_surface_energy_J_per_m2": 1.22, "ceramic_surface_energy_mean_of_both_faces_J_per_m2": 2.76, "first_layer_above_highest_ceramic_atom_angstrom": 2.35, "first_layer_to_nearest_ceramic_atom": {"Au–S": {"least_angstrom": 6.32, "mean_angstrom": 6.38, "film_atoms": 9, "film_atoms_near_the_least": 9, "near_means_within_angstrom": 0.35}, "Au–Ti": {"least_angstrom": 2.63, "mean_angstrom": 2.7, "film_atoms": 9, "film_atoms_near_the_least": 9, "near_means_within_angstrom": 0.35}, "Au–C": {"least_angstrom": 3.41, "mean_angstrom": 3.62, "film_atoms": 9, "film_atoms_near_the_least": 9, "near_means_within_angstrom": 0.35}}, "in_the_top_angstrom_of_a_cell_of_the_bare_face": "1 Ti", "area_angstrom2": 61.9, "film_principal_strains": [-0.028, -0.028], "angle_as_laid_between_film_shortest_in_plane_bond_and_face_shortest_repeat_degrees": 19.1, "k_mesh": [4, 4, 1], "crystals": ["Ti₂SC is indexed in P63/mmc, with a = 3.195 Å, c = 11.201 Å, as DFT relaxed it. It started from the Crystallography Open Database's entry 9008971, which PET-MAD relaxed first."], "structure_relaxed_by_PET_MAD": {"cell_angstrom": [[1.598, -8.302, 0.0], [7.989, -2.767, 0.0], [0.0, 0.0, 30.358]], "elements": ["S", "S", "S", "S", "S", "S", "S", "Ti", "Ti", "Ti", "Ti", "Ti", "Ti", "Ti", "C", "C", "C", "C", "C", "C", "C", "Ti", "Ti", "Ti", "Ti", "Ti", "Ti", "Ti", "S", "S", "S", "S", "S", "S", "S", "Ti", "Ti", "Ti", "Ti", "Ti", "Ti", "Ti", "C", "C", "C", "C", "C", "C", "C", "Ti", "Ti", "Ti", "Ti", "Ti", "Ti", "Ti", "Au", "Au", "Au", "Au", "Au", "Au", "Au", "Au", "Au", "Au", "Au", "Au", "Au", "Au", "Au", "Au", "Au", "Au", "Au", "Au", "Au", "Au", "Au", "Au", "Au", "Au", "Au", "Au", "Au", "Au", "Au", "Au", "Au", "Au", "Au", "Au"], "positions_angstrom": [[6.39, -7.38, 5.5], [3.195, -7.38, 5.5], [4.793, -4.612, 5.5], [1.597, -4.612, 5.5], [3.195, -1.845, 5.5], [7.988, -4.612, 5.5], [7.988, -10.147, 5.5], [4.792, -6.457, 7.004], [1.597, -6.457, 7.004], [3.194, -3.69, 7.004], [7.988, -6.457, 7.004], [1.597, -0.922, 7.004], [6.39, -3.69, 7.004], [6.39, -9.224, 7.004], [7.988, -8.302, 8.258], [4.793, -8.302, 8.258], [6.391, -5.534, 8.258], [3.195, -5.534, 8.258], [4.793, -2.767, 8.258], [1.597, -2.767, 8.258], [9.586, -11.069, 8.258], [6.391, -7.38, 9.351], [3.196, -7.38, 9.351], [4.793, -4.612, 9.351], [1.598, -4.612, 9.351], [3.196, -1.845, 9.351], [7.989, -4.612, 9.351], [7.989, -10.147, 9.351], [4.79, -6.461, 11.055], [1.594, -6.457, 11.056], [3.197, -3.692, 11.055], [7.989, -6.453, 11.059], [1.591, -0.926, 11.059], [6.393, -3.695, 11.06], [6.39, -9.226, 11.053], [6.39, -7.376, 12.749], [3.178, -7.38, 12.748], [4.796, -4.626, 12.748], [1.602, -4.603, 12.747], [3.189, -1.848, 12.748], [7.986, -4.612, 12.78], [7.988, -10.152, 12.751], [7.983, -8.303, 13.872], [4.791, -8.303, 13.868], [6.403, -5.557, 13.931], [3.192, -5.539, 13.893], [4.788, -2.771, 13.874], [1.607, -2.744, 13.928], [-0.029, -0.004, 13.935], [4.781, -6.475, 14.971], [1.585, -6.438, 14.972], [3.206, -3.7, 14.971], [8.042, -6.506, 14.988], [1.615, -0.853, 14.989], [6.317, -3.714, 14.991], [6.384, -9.228, 14.954], [8.564, -11.646, 17.533], [5.794, -10.748, 17.266], [11.134, -12.746, 17.506], [7.94, -8.97, 17.267], [5.31, -8.019, 17.26], [10.732, -9.912, 17.289], [8.897, -14.432, 17.503], [6.32, -13.413, 17.284], [11.573, -15.477, 17.275], [9.537, -12.944, 20.025], [6.864, -12.013, 19.927], [12.207, -13.882, 19.95], [9.016, -10.157, 19.963], [6.341, -9.252, 19.878], [11.678, -11.095, 19.919], [10.068, -15.72, 19.916], [7.387, -14.786, 19.952], [12.732, -16.632, 19.877], [10.596, -14.173, 22.49], [7.933, -13.25, 22.49], [5.27, -12.328, 22.49], [10.063, -11.406, 22.49], [7.4, -10.483, 22.49], [4.737, -9.561, 22.49], [9.53, -8.638, 22.49], [6.868, -7.716, 22.49], [4.205, -6.793, 22.49], [8.465, -11.713, 24.858], [5.803, -10.791, 24.858], [11.128, -12.636, 24.858], [7.933, -8.946, 24.858], [5.27, -8.023, 24.858], [10.596, -9.868, 24.858], [8.998, -14.48, 24.858], [6.335, -13.558, 24.858], [11.661, -15.403, 24.858]]}, "structure_relaxed_by_DFT": {"cell_angstrom": [[1.598, -8.302, 0.0], [7.989, -2.767, 0.0], [0.0, 0.0, 30.358]], "elements": ["S", "S", "S", "S", "S", "S", "S", "Ti", "Ti", "Ti", "Ti", "Ti", "Ti", "Ti", "C", "C", "C", "C", "C", "C", "C", "Ti", "Ti", "Ti", "Ti", "Ti", "Ti", "Ti", "S", "S", "S", "S", "S", "S", "S", "Ti", "Ti", "Ti", "Ti", "Ti", "Ti", "Ti", "C", "C", "C", "C", "C", "C", "C", "Ti", "Ti", "Ti", "Ti", "Ti", "Ti", "Ti", "Au", "Au", "Au", "Au", "Au", "Au", "Au", "Au", "Au", "Au", "Au", "Au", "Au", "Au", "Au", "Au", "Au", "Au", "Au", "Au", "Au", "Au", "Au", "Au", "Au", "Au", "Au", "Au", "Au", "Au", "Au", "Au", "Au", "Au", "Au", "Au"], "positions_angstrom": [[6.39, -7.38, 5.5], [3.195, -7.38, 5.5], [4.793, -4.612, 5.5], [1.597, -4.612, 5.5], [3.195, -1.845, 5.5], [7.988, -4.612, 5.5], [7.988, -10.147, 5.5], [4.792, -6.457, 7.004], [1.597, -6.457, 7.004], [3.194, -3.69, 7.004], [7.988, -6.457, 7.004], [1.597, -0.922, 7.004], [6.39, -3.69, 7.004], [6.39, -9.224, 7.004], [7.988, -8.302, 8.258], [4.793, -8.302, 8.258], [6.391, -5.534, 8.258], [3.195, -5.534, 8.258], [4.793, -2.767, 8.258], [1.597, -2.767, 8.258], [9.586, -11.069, 8.258], [6.391, -7.38, 9.351], [3.196, -7.38, 9.351], [4.793, -4.612, 9.351], [1.598, -4.612, 9.351], [3.196, -1.845, 9.351], [7.989, -4.612, 9.351], [7.989, -10.147, 9.351], [4.79, -6.46, 11.053], [1.595, -6.456, 11.053], [3.197, -3.691, 11.052], [7.988, -6.452, 11.056], [1.592, -0.926, 11.056], [6.394, -3.694, 11.057], [6.39, -9.225, 11.049], [6.39, -7.377, 12.746], [3.181, -7.379, 12.734], [4.795, -4.624, 12.735], [1.602, -4.604, 12.732], [3.192, -1.847, 12.745], [7.986, -4.613, 12.77], [7.988, -10.15, 12.746], [7.986, -8.301, 13.863], [4.79, -8.305, 13.86], [6.399, -5.554, 13.908], [3.193, -5.538, 13.866], [4.793, -2.771, 13.864], [1.607, -2.75, 13.902], [-0.024, -0.002, 13.909], [4.775, -6.472, 14.937], [1.592, -6.435, 14.938], [3.208, -3.703, 14.938], [8.046, -6.496, 14.95], [1.605, -0.86, 14.949], [6.328, -3.719, 14.952], [6.388, -9.229, 14.93], [8.583, -11.647, 17.469], [5.796, -10.752, 17.229], [11.138, -12.768, 17.441], [7.945, -8.978, 17.229], [5.316, -8.018, 17.217], [10.742, -9.928, 17.226], [8.89, -14.427, 17.444], [6.325, -13.407, 17.225], [11.566, -15.486, 17.207], [9.531, -12.936, 19.956], [6.858, -12.007, 19.852], [12.206, -13.879, 19.884], [9.006, -10.145, 19.894], [6.334, -9.245, 19.816], [11.67, -11.09, 19.844], [10.06, -15.71, 19.84], [7.375, -14.782, 19.886], [12.723, -16.627, 19.77], [10.598, -14.172, 22.34], [7.935, -13.25, 22.34], [5.272, -12.328, 22.34], [10.065, -11.405, 22.34], [7.402, -10.483, 22.34], [4.74, -9.56, 22.34], [9.533, -8.638, 22.34], [6.87, -7.715, 22.34], [4.207, -6.793, 22.34], [8.468, -11.712, 24.708], [5.805, -10.79, 24.708], [11.13, -12.635, 24.708], [7.935, -8.945, 24.708], [5.272, -8.023, 24.708], [10.598, -9.868, 24.708], [9.0, -14.48, 24.708], [6.337, -13.557, 24.708], [11.663, -15.402, 24.708]]}, "work_of_adhesion_is_capped": "The calculated work to part is larger than the metal's own work of cohesion, so the work of adhesion is the latter. The work to part is the interface's, and a margin of under about 0.1 J/m² doesn't settle which would break first.", "notes_on_the_results": {"known_limit": "The work to part is the strained film's, while the metal's surface energy is the unstrained one. The contact angle, the cap on the work of adhesion and any interface energy therefore mix the two, and may be biased where the strain changes the film's area by over 5%, as it does in this cell. The size of that bias wasn't calculated. "}, "run_times": ["search of a film's placings with PET-MAD (92 atoms): 36 s on 16 vCPUs (AMD EPYC).", "r²SCAN+rVV10 relaxation of a slab, 5 runs (36 to 92 atoms): 49 to 277 s each on 16 vCPUs (AMD EPYC, Intel Xeon)."]}